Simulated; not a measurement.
{"formula": "Y2Co3", "space_group": "Immm", "property": "magnetic ground state among collinear orders", "method": {"name": "r²SCAN", "program": "dft", "known_error": "On metals of V to Ni other than oxides and halides in our tests, it told rightly whether a magnet has a net moment or is an antiferromagnet in 82 of 96, made strong magnets' net moments 14% too large on average, and gave moments to 13 of 22 that have no magnetic order. Its competing phases and elements may have used any of our builds. Put on one zero, their energies agreed within 0.13 meV per atom in nine of ten, but about one magnetic run in fifty ended in another state."}, "notes": ["The moments are spins alone, and a site's is that within a sphere whose radius is about 0.4 of its atom's shortest bond.", "A label such as Co1 counts that element's sites, in the structure's order.", "Plain r²SCAN's moments in the antiferromagnetic metals that we tested were about right where the measured ones are large, but 1 to 2 μB too high where those are about 2 μB or less. Plain r²SCAN also gives moments, small or large, to many metals that have no magnetic order."], "caution": "Some of these results are doubtful; see the notes after them.", "structure": {"cell": {"a": 4.221, "b": 4.833, "c": 8.778}, "sites": [["Y", "4i", 0, 0, 0.3091], ["Co", "2b", 0, 0.5, 0.5], ["Co", "4g", 0, 0.2539, 0]], "relaxed_in": "r²SCAN", "starting_structure": "a calculated one from the Alexandria database"}, "values": {"magnetic_order": "antiferromagnetic", "kind_of_order_is_decided_in_this_method": true, "net_moment_μB_per_formula_unit": 0.0, "site_moments_μB": {"Y": [0.13, -0.13], "Co1": [1.77, -1.77], "Co2": [1.61, -1.61]}, "list_of_orders": [{"order": "the ground state's order (spins opposed in none of the Co2–Co2 pairs at 2.36 Å, none of the Co1–Co2 pairs at 2.42 Å and all at 4.61 Å)", "energy_meV_per_magnetic_atom": -15.7}, {"order": "parallel spins", "energy_meV_per_magnetic_atom": 0}, {"order": "spins opposed in all of the Co2–Co2 pairs at 2.36 Å, none of the Co1–Co2 pairs at 2.42 Å and half at 4.61 Å", "energy_meV_per_magnetic_atom": 111}]}, "ground_state": {"method": "r²SCAN", "program": "dft", "energy_above_hull_meV_per_atom": 0}, "notes_on_the_results": {"notes": ["By their coarse meshes of k-points, the list's energies can be several meV off.", "Spins are parallel out to 4.22 Å, and opposed in all of the Co1–Co2 pairs at 4.55 Å and in none of the Co1–Co1 pairs at 4.83 Å. The spins form alternating (001) layers, 4.4 Å apart.", "This is the lowest state found from 12 collinear starts. The list's distances and energies, per Co, are from rougher runs with fewer k-points, on the structure relaxed from parallel spins. With the two compared states relaxed and with the full k-points, this state lies 19.2 meV per Co below parallel spins. The list leaves out further states, from +127 up."]}}